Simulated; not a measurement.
{"formula": "C16H12O3", "space_group": "P-1", "property": "electric field gradients and quadrupole couplings", "method": {"name": "r²SCAN+rVV10", "program": "dft", "known_error": "In our tests on 74 crystals, 83 quadrupole couplings of various elements lay typically 10% from the measured ones, and within 25% four times in five, though small ones can be far off."}, "notes": ["The gradients are for atoms at rest. Vzz is the tensor's principal value of largest size. A coupling is the size of eQVzz/h, for the isotope's tabulated quadrupole moment Q (Stone, IAEA, INDC(NDS)-0833, 2021). A site's number counts its element's sites in the structure's order.", "Our tests had no ²H. Where water or a CH₃, NH₃ or NH₄ group turns, a measured coupling is an average, and can be far smaller.", "The remaining notes are on the crystal's structure and ground state.", "In a crystal of molecules, the gap in r²SCAN+rVV10 was typically 35 to 45% narrower than by G₀W₀ in our tests."], "caution": "Some of these results are doubtful; see the notes after them.", "structure": {"cell": {"a": 7.417, "b": 8.481, "c": 10.049, "alpha": 80.12, "beta": 77.42, "gamma": 68.03}, "sites": [["C", "2i", 0.0133, 0.3868, 0.1892], ["C", "2i", 0.0547, 0.1877, 0.0315], ["C", "2i", 0.1339, 0.2458, 0.1186], ["C", "2i", 0.1393, 0.7283, 0.9883], ["C", "2i", 0.1449, 0.0925, 0.652], ["C", "2i", 0.1663, 0.2255, 0.5554], ["C", "2i", 0.1801, 0.5257, 0.8321], ["C", "2i", 0.2029, 0.9277, 0.6144], ["C", "2i", 0.2452, 0.1964, 0.4194], ["C", "2i", 0.2548, 0.5835, 0.921], ["C", "2i", 0.2708, 0.3413, 0.3137], ["C", "2i", 0.2787, 0.8981, 0.4788], ["C", "2i", 0.299, 0.0314, 0.3808], ["C", "2i", 0.3455, 0.164, 0.1389], ["C", "2i", 0.3432, 0.4615, 0.3633], ["C", "2i", 0.3641, 0.0017, 0.2353], ["H", "2i", 0.0823, 0.1182, 0.7574], ["H", "2i", 0.1205, 0.3518, 0.5879], ["H", "2i", 0.1486, 0.0768, 0.9779], ["H", "2i", 0.2006, 0.7726, 0.057], ["H", "2i", 0.1873, 0.8247, 0.6909], ["H", "2i", 0.2405, 0.5201, 0.4516], ["H", "2i", 0.2694, 0.4129, 0.7798], ["H", "2i", 0.3199, 0.7731, 0.4444], ["H", "2i", 0.3527, 0.562, 0.2813], ["H", "2i", 0.4053, 0.5153, 0.9367], ["H", "2i", 0.4445, 0.1355, 0.0414], ["H", "2i", 0.4881, 0.3922, 0.3915], ["O", "2i", 0.0798, 0.4475, 0.2783], ["O", "2i", 0.4021, 0.2783, 0.1958], ["O", "2i", 0.4148, 0.8626, 0.1922]], "relaxed_in": "r²SCAN+rVV10", "starting_structure": "a measured one from the Crystallography Open Database"}, "values": {"sites": {"C1": {"Vzz_1e21_V_per_m2": -3.45, "asymmetry": 0.28}, "C2": {"Vzz_1e21_V_per_m2": 2.62, "asymmetry": 0.24}, "C3": {"Vzz_1e21_V_per_m2": 1.44, "asymmetry": 0.83}, "C4": {"Vzz_1e21_V_per_m2": 2.43, "asymmetry": 0.11}, "C5": {"Vzz_1e21_V_per_m2": 3.49, "asymmetry": 0.09}, "C6": {"Vzz_1e21_V_per_m2": 3.09, "asymmetry": 0.11}, "C7": {"Vzz_1e21_V_per_m2": 2.17, "asymmetry": 0.35}, "C8": {"Vzz_1e21_V_per_m2": 3.22, "asymmetry": 0.01}, "C9": {"Vzz_1e21_V_per_m2": 2.77, "asymmetry": 0.44}, "C10": {"Vzz_1e21_V_per_m2": 3.13, "asymmetry": 0.04}, "C11": {"Vzz_1e21_V_per_m2": -3.72, "asymmetry": 0.87}, "C12": {"Vzz_1e21_V_per_m2": 3.34, "asymmetry": 0.13}, "C13": {"Vzz_1e21_V_per_m2": 2.24, "asymmetry": 0.31}, "C14": {"Vzz_1e21_V_per_m2": 3.71, "asymmetry": 0.25}, "C15": {"Vzz_1e21_V_per_m2": 1.0, "asymmetry": 0.25}, "C16": {"Vzz_1e21_V_per_m2": 5.02, "asymmetry": 0.16}, "H1": {"Vzz_1e21_V_per_m2": 2.89, "asymmetry": 0.04, "isotope": "2H", "quadrupole_coupling_size_MHz": 0.2, "highest_NQR_line_MHz": 0.152}, "H2": {"Vzz_1e21_V_per_m2": 2.82, "asymmetry": 0.06, "isotope": "2H", "quadrupole_coupling_size_MHz": 0.195, "highest_NQR_line_MHz": 0.149}, "H3": {"Vzz_1e21_V_per_m2": 2.85, "asymmetry": 0.07, "isotope": "2H", "quadrupole_coupling_size_MHz": 0.197, "highest_NQR_line_MHz": 0.151}, "H4": {"Vzz_1e21_V_per_m2": 2.85, "asymmetry": 0.07, "isotope": "2H", "quadrupole_coupling_size_MHz": 0.197, "highest_NQR_line_MHz": 0.151}, "H5": {"Vzz_1e21_V_per_m2": 2.84, "asymmetry": 0.06, "isotope": "2H", "quadrupole_coupling_size_MHz": 0.196, "highest_NQR_line_MHz": 0.15}, "H6": {"Vzz_1e21_V_per_m2": 2.81, "asymmetry": 0.04, "isotope": "2H", "quadrupole_coupling_size_MHz": 0.194, "highest_NQR_line_MHz": 0.148}, "H7": {"Vzz_1e21_V_per_m2": 2.85, "asymmetry": 0.07, "isotope": "2H", "quadrupole_coupling_size_MHz": 0.197, "highest_NQR_line_MHz": 0.151}, "H8": {"Vzz_1e21_V_per_m2": 2.88, "asymmetry": 0.04, "isotope": "2H", "quadrupole_coupling_size_MHz": 0.199, "highest_NQR_line_MHz": 0.151}, "H9": {"Vzz_1e21_V_per_m2": 2.76, "asymmetry": 0.03, "isotope": "2H", "quadrupole_coupling_size_MHz": 0.191, "highest_NQR_line_MHz": 0.145}, "H10": {"Vzz_1e21_V_per_m2": 2.95, "asymmetry": 0.07, "isotope": "2H", "quadrupole_coupling_size_MHz": 0.204, "highest_NQR_line_MHz": 0.156}, "H11": {"Vzz_1e21_V_per_m2": 2.54, "asymmetry": 0.07, "isotope": "2H", "quadrupole_coupling_size_MHz": 0.176, "highest_NQR_line_MHz": 0.135}, "H12": {"Vzz_1e21_V_per_m2": 2.86, "asymmetry": 0.03, "isotope": "2H", "quadrupole_coupling_size_MHz": 0.198, "highest_NQR_line_MHz": 0.15}, "O1": {"Vzz_1e21_V_per_m2": 16.3, "asymmetry": 0.79, "Vzz_axis": "at 31° to its shortest bond (to C)", "isotope": "17O", "quadrupole_coupling_size_MHz": 10.1, "highest_NQR_line_MHz": 2.77}, "O2": {"Vzz_1e21_V_per_m2": -18.4, "asymmetry": 0.89, "Vzz_axis": "at 90° to its shortest bond (to C)", "isotope": "17O", "quadrupole_coupling_size_MHz": 11.4, "highest_NQR_line_MHz": 3.07}, "O3": {"Vzz_1e21_V_per_m2": -17.3, "asymmetry": 0.23, "Vzz_axis": "at 89° to its shortest bond (to C)", "isotope": "17O", "quadrupole_coupling_size_MHz": 10.7, "highest_NQR_line_MHz": 3.18}}}, "ground_state": {"method": "r²SCAN+rVV10", "program": "dft", "energy_above_hull_meV_per_atom": 217, "magnetic_order": "none"}, "notes_on_the_results": {"notes": ["By Löwdin's projections, O1's p orbital along the axis of Vzz holds 1.26 electrons, and the two across it 1.72 each on average; O2's p orbital along the axis of Vzz holds 1.87 electrons, and the two across it 1.42 each on average; O3's p orbital along the axis of Vzz holds 1.85 electrons, and the two across it 1.44 each on average. These counts move charge from anions to cations, so they compare only between sites with like neighbours, and to about 0.03 electron. In our tests such counts followed large changes of a gradient, but not always those of about 10%.", "Where the asymmetry is near 1, Vzz's sign and axis say little.", "The remaining notes are on the crystal's structure and ground state.", "Its volume ends 6% smaller than in the measured structure from which it began. The calculation leaves out thermal and zero-point expansion."]}, "run_times": {"this_property": ["r²SCAN+rVV10 single point with electric field gradients (62 atoms, 80 k-points): 45 s on 16 vCPUs (Intel Xeon).", "r²SCAN+rVV10 single point (62 atoms, 80 k-points): 55 s on 16 vCPUs (Intel Xeon).", "Together these used 27 vCPU-minutes."]}}